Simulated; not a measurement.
{"subject": "A step of wet etching: the Si–O bond of Si(OH)–O at a corner of the cage Si₄O₆, whose other corners bear H, attacked in water by HF, with 3 further water molecules", "context": "The cluster is a free molecule that stands for one site of SiO₂, with no lattice to hold it. The etchant is met in dilute HF. Clusters and etchants are crossed systematically, so this needn't be a workable etch, and one step's rate isn't a film's etch rate.", "cluster_smiles": "O[Si:1]12O[SiH]3O[SiH](O[SiH](O3)[O:2]1)O2", "etchant_smiles": "[FH:3]", "numbered_atoms": "1 is the centre, 2 leaves it, and 3 or an atom like it attacks. Protons on N, O, S and halogens are free to move, so the names are of the starting forms.", "total_charge": 0, "method": {"search": "A learned potential (OrbMol-v2), with a correction for the solvent that we fitted to DFT, searched at random for the complexes, intermediates and saddles, with protons passing directly or by way of the other molecules. It kept only paths on which the named etchant breaks the named bond, though a water may bind the centre too, and which leave the cluster's other bonds whole. So an attack by another of the molecules, on another bond or on a capping group may be faster. Most of that search ran on a quicker network that we taught to copy the potential, which then refined the lowest. All structures are closed shells, so no path by way of radicals, or of the solid's own electrons and holes, was searched.", "structures_and_vibrations": "B3LYP-D4 in PySCF, in a C-PCM continuum of water with SMD's radii (but at least 2 Å for metals), then converged the lowest candidates, followed each saddle downhill to both its ends by relaxations in short steps, and gave the vibrations, by differences of its forces. Its basis is def2-SVP on H to F, and def2-TZVP on heavier atoms without the main groups' f functions, with diffuse functions on N, chalcogens and halogens. Every structure, vibration and energy here is from DFT or beyond. ", "energies": "Final energies are single points by PySCF, in the def2-TZVPD basis with density fitting, in SMD's continuum of water at 25 °C, with SMD18's radii for Br and I and at least 2 Å for each metal. Elements past Kr have def2's scalar-relativistic core potentials, and there is no other relativity, no spin–orbit coupling and no counterpoise correction. The second continuum is C-PCM, with 1.2 times the van der Waals radii (1.32 Å for H, and at least 2.4 Å for metals) and no surface tensions. The values in a vacuum are on the same structures. There most ions with two or more negative charges don't bind their last electrons, which only the basis holds in. CCSD(T) is a composite estimate of its basis limit in a vacuum, with ωB97M-V's solvation energy added: Hartree–Fock in quadruple zeta, MP2's correlation extrapolated from triple and quadruple zeta (both by PySCF), and Psi4's DLPNO-CCSD(T) less its local MP2 in triple zeta, with its normal cut-offs, but for a tight one on pairs and looser ones on triples. The bases are jun-cc-pV(n+d)Z for H, B to F and Al to Cl, cc-pwCVnZ for the d block, and aug-cc-pwCVnZ less its highest diffuse shell for the heavier p block, with core potentials from Cu on. The d block's outer cores and the heavier p block's d shells are correlated, and other cores are frozen. On 14 small reactions of ours, the local approximation was 0.014 eV (0.6% of their mean size) from canonical CCSD(T) on average, and at most 0.04 eV (3%), and bound every complex a little too weakly.", "charges_and_bond_orders": "Charges, Wiberg's bond orders (both in intrinsic atomic orbitals) and frontier levels are ωB97M-V's in SMD. Atoms are numbered by their lines in that point's own structure, and angles are in degrees.", "free_energies": "A free energy adds to each method's energy the zero-point and thermal terms of a rigid rotor and harmonic oscillator, with Grimme's free-rotor entropy for soft modes, at 1 mol/L. Each state is the lowest arrangement that was found for it, with no symmetry number or entropy of conformers, so values are for one bond. Changes of conformer and of hydrogen bonds, the moves of protons away from an intermediate's centre or within the reactants' and products' complexes, and a metal's uptake of water are all taken to be fast.", "barriers_and_rates": "The barrier is the largest rise in free energy along the path, from the separate reactants, their complex, or any intermediate that is reached before that rise's top. B3LYP-D4, with estimated thermal terms, judges which minima off the path are so reached. But where such a minimum seemed deep enough to raise the barrier, and its way in lay within about 30 kJ/mol of that top, ωB97M-V at 25 °C settles it for all methods. Every method's barrier is along the path that is lowest by ωB97M-V, which needn't be its own lowest. Rates are Eyring's, with no tunnelling or recrossing. The continuum is that of pure water at 25 °C at every temperature, which is a rough stand-in for a hot or concentrated bath, and its own entropy is counted in the energy. Bringing molecules together costs a gas's entropy here, so a barrier from the separate reactants probably grows too fast with temperature, by roughly 15 kJ/mol in 100 K, and these rates give no reliable activation energy."}, "known_errors": "These calculations missed their check against measurements, in every method. On 31 measured rates of molecules in water, ωB97M-V's barriers are 13 kJ/mol (17%) off on average, which is over a hundredfold in rate. It orders 49 of 53 clearly different pairs of molecules' rates rightly, but its differences are about as far off as the measured ones are large. Against 19 etch rates of Si, Ge and their compounds, each taken as one site's barrier, it's 27 kJ/mol (30%) off, and orders only 16 of 21 clear pairs rightly, so it doesn't predict selectivities. Its 22 activation energies are 30 kJ/mol (51%) too low on average. No molecule tested an oxidation, fluoride's attack on Si, or any bond of Si or Ge but Si–O, and nothing tested HfO₂, ZrO₂, a low-k film or any III–V compound but AlN. For Si–O bonds, ωB97M-V's barriers are 13 kJ/mol (19%) too high on average for four methylsiloxanes with H₃O⁺ and OH⁻, but 30 (30%) too low against six etch rates of silica. In our own tests, three new searches in place of the one, with an earlier and less thorough way of following them up, moved 102 barriers by 4 kJ/mol (6%) on average, 13 of them by over 10, and by at most 26. Converging and vibrating the structures again in a triple-zeta basis on every atom moved 21 smaller cases' barriers by 1.2 kJ/mol (1.4%) on average, and by at most 4. The forces leave out the grid's response. Adding it, on a finer grid, moved 34 structures' free energies by 0.3 kJ/mol on average (0.4% of a typical barrier), and by at most 3.", "separate_reactants": {"about": "The zero of every level is the cluster alone at 1 mol/L, and the etchant together with its waters at 1 mol/L, each in the continuum.", "cluster": {"centre": "Si2", "centre's_charge": 1.95, "centre's_neighbours": [{"atoms": "Si2–O10", "group": "O(Si), which leaves", "length_ang": 1.654, "bond_order": 0.69, "charge": -1.02, "hydrogen_bonds_accepted": 0}, {"atoms": "Si2–O1", "group": "OH", "length_ang": 1.6, "bond_order": 0.84, "charge": -0.88, "hydrogen_bonds_accepted": 0, "angle_from_the_leaving_atom": 115}, {"atoms": "Si2–O3", "group": "O(Si)", "length_ang": 1.649, "bond_order": 0.7, "charge": -1.01, "hydrogen_bonds_accepted": 0, "angle_from_the_leaving_atom": 105}, {"atoms": "Si2–O11", "group": "O(Si)", "length_ang": 1.654, "bond_order": 0.69, "charge": -1.02, "hydrogen_bonds_accepted": 0, "angle_from_the_leaving_atom": 105}], "highest_filled_eV": -12.014, "lowest_empty_eV": 0.717}, "etchant_with_its_waters": {"molecules": "HF + 3 H₂O", "highest_filled_eV": -11.694}}, "mechanism": "associative: the centre takes a new group, and the bond breaks afterwards", "lowest_path_found": [{"point": "the reactants' complex", "molecules": "Si₄H₄O₇ + HF + 3 H₂O", "free_energy_at_25_C_kJ_per_mol": {"ωB97M-V": 23.0, "PBE0-D3(BJ)": 18.1, "r²SCAN-D4": 18.2, "LC-ωPBE-D3(BJ)": 22.4, "ωB97M-V in C-PCM": 26.2}, "energy_without_thermal_terms_by_ωB97M-V_kJ_per_mol": -35.9, "centre": "Si2", "centre's_charge": 1.93, "centre's_neighbours": [{"atoms": "Si2–O10", "group": "O(Si), which leaves", "length_ang": 1.668, "bond_order": 0.66, "charge": -1.01, "hydrogen_bonds_accepted": 1}, {"atoms": "Si2–O1", "group": "OH", "length_ang": 1.588, "bond_order": 0.89, "charge": -0.91, "hydrogen_bonds_accepted": 0, "angle_from_the_leaving_atom": 115}, {"atoms": "Si2–O3", "group": "O(Si)", "length_ang": 1.652, "bond_order": 0.7, "charge": -1.01, "hydrogen_bonds_accepted": 0, "angle_from_the_leaving_atom": 105}, {"atoms": "Si2–O11", "group": "O(Si)", "length_ang": 1.657, "bond_order": 0.68, "charge": -1.02, "hydrogen_bonds_accepted": 0, "angle_from_the_leaving_atom": 104}]}, {"point": "saddle 1", "what": "Between the two ends of its descents, Si2–F12 forms.", "unstable_mode_per_cm": "183i", "that_mode_mostly_changes": ["Si2–F12"], "free_energy_at_25_C_kJ_per_mol": {"ωB97M-V": 43.7, "PBE0-D3(BJ)": 44.6, "r²SCAN-D4": 38.5, "LC-ωPBE-D3(BJ)": 45.3, "ωB97M-V in C-PCM": 49.6}, "energy_without_thermal_terms_by_ωB97M-V_kJ_per_mol": -13.2, "centre": "Si2", "centre's_charge": 1.91, "centre's_neighbours": [{"atoms": "Si2–O10", "group": "O(Si), which leaves", "length_ang": 1.662, "bond_order": 0.68, "charge": -1.01, "hydrogen_bonds_accepted": 0}, {"atoms": "Si2–O1", "group": "OH", "length_ang": 1.616, "bond_order": 0.82, "charge": -0.88, "hydrogen_bonds_accepted": 0, "angle_from_the_leaving_atom": 122}, {"atoms": "Si2–O3", "group": "O(Si)", "length_ang": 1.689, "bond_order": 0.64, "charge": -1.02, "hydrogen_bonds_accepted": 0, "angle_from_the_leaving_atom": 100}, {"atoms": "Si2–O11", "group": "O(Si)", "length_ang": 1.669, "bond_order": 0.66, "charge": -1.0, "hydrogen_bonds_accepted": 1, "angle_from_the_leaving_atom": 107}, {"atoms": "Si2–F12", "group": "F", "length_ang": 2.339, "bond_order": 0.17, "charge": -0.63, "hydrogen_bonds_accepted": 1, "angle_from_the_leaving_atom": 81}]}, {"point": "intermediate 1", "what": "an adduct", "molecules": "Si₄H₄O₇F⁻ + H₃O⁺ + 2 H₂O", "free_energy_at_25_C_kJ_per_mol": {"ωB97M-V": 26.0, "PBE0-D3(BJ)": 26.6, "r²SCAN-D4": 19.0, "LC-ωPBE-D3(BJ)": 28.8, "ωB97M-V in C-PCM": 38.3}, "energy_without_thermal_terms_by_ωB97M-V_kJ_per_mol": -43.2, "centre": "Si2", "centre's_charge": 1.9, "centre's_neighbours": [{"atoms": "Si2–O10", "group": "O(Si), which leaves", "length_ang": 1.695, "bond_order": 0.65, "charge": -1.01, "hydrogen_bonds_accepted": 0}, {"atoms": "Si2–O1", "group": "OH", "length_ang": 1.686, "bond_order": 0.69, "charge": -0.84, "hydrogen_bonds_accepted": 1, "angle_from_the_leaving_atom": 130}, {"atoms": "Si2–O3", "group": "O(Si)", "length_ang": 1.708, "bond_order": 0.61, "charge": -1.01, "hydrogen_bonds_accepted": 1, "angle_from_the_leaving_atom": 109}, {"atoms": "Si2–O11", "group": "O(Si)", "length_ang": 1.786, "bond_order": 0.54, "charge": -1.04, "hydrogen_bonds_accepted": 0, "angle_from_the_leaving_atom": 92}, {"atoms": "Si2–F12", "group": "F", "length_ang": 1.714, "bond_order": 0.49, "charge": -0.61, "hydrogen_bonds_accepted": 1, "angle_from_the_leaving_atom": 90}]}, {"point": "saddle 2", "what": "Between the two ends of its descents, Si2–O10 breaks and H25 moves from O15 to O10.", "unstable_mode_per_cm": "617i", "that_mode_mostly_changes": ["O10–H25", "O15–H25"], "free_energy_at_25_C_kJ_per_mol": {"ωB97M-V": 22.9, "PBE0-D3(BJ)": 22.5, "r²SCAN-D4": 13.8, "LC-ωPBE-D3(BJ)": 25.0, "ωB97M-V in C-PCM": 27.5}, "energy_without_thermal_terms_by_ωB97M-V_kJ_per_mol": -31.8, "note": "By ωB97M-V, with the thermal terms, it lies under a neighbouring minimum, and so is no barrier from that side.", "centre": "Si2", "centre's_charge": 1.93, "centre's_neighbours": [{"atoms": "Si2–O10", "group": "O(Si), which leaves", "length_ang": 2.109, "bond_order": 0.3, "charge": -0.95, "hydrogen_bonds_accepted": 1}, {"atoms": "Si2–O1", "group": "OH", "length_ang": 1.648, "bond_order": 0.76, "charge": -0.86, "hydrogen_bonds_accepted": 1, "angle_from_the_leaving_atom": 82}, {"atoms": "Si2–O3", "group": "O(Si)", "length_ang": 1.675, "bond_order": 0.66, "charge": -1.01, "hydrogen_bonds_accepted": 1, "angle_from_the_leaving_atom": 86}, {"atoms": "Si2–O11", "group": "O(Si)", "length_ang": 1.657, "bond_order": 0.68, "charge": -1.01, "hydrogen_bonds_accepted": 0, "angle_from_the_leaving_atom": 88}, {"atoms": "Si2–F12", "group": "F", "length_ang": 1.664, "bond_order": 0.55, "charge": -0.62, "hydrogen_bonds_accepted": 0, "angle_from_the_leaving_atom": 175}], "other_changing_bonds": [{"atoms": "O10–H25", "length_ang": 1.229, "bond_order": 0.4}, {"atoms": "O15–H25", "length_ang": 1.193, "bond_order": 0.43}]}, {"point": "the products' complex", "molecules": "Si₄H₅O₇F + 3 H₂O", "free_energy_at_25_C_kJ_per_mol": {"ωB97M-V": -59.3, "PBE0-D3(BJ)": -64.7, "r²SCAN-D4": -69.4, "LC-ωPBE-D3(BJ)": -57.0, "ωB97M-V in C-PCM": -60.8}, "energy_without_thermal_terms_by_ωB97M-V_kJ_per_mol": -114.2, "centre": "Si2", "centre's_charge": 2.0, "centre's_neighbours": [{"atoms": "Si2–O10", "group": "OH(Si), which leaves", "length_ang": 4.345, "bond_order": 0, "charge": -0.91, "hydrogen_bonds_accepted": 1}, {"atoms": "Si2–O1", "group": "OH", "length_ang": 1.603, "bond_order": 0.82, "charge": -0.92, "hydrogen_bonds_accepted": 1}, {"atoms": "Si2–O3", "group": "O(Si)", "length_ang": 1.635, "bond_order": 0.71, "charge": -1.02, "hydrogen_bonds_accepted": 0}, {"atoms": "Si2–O11", "group": "O(Si)", "length_ang": 1.634, "bond_order": 0.72, "charge": -1.01, "hydrogen_bonds_accepted": 0}, {"atoms": "Si2–F12", "group": "F", "length_ang": 1.599, "bond_order": 0.64, "charge": -0.57, "hydrogen_bonds_accepted": 0}]}], "barrier": {"at_25_C_kJ_per_mol": {"ωB97M-V": 43.7, "PBE0-D3(BJ)": 44.6, "r²SCAN-D4": 38.5, "LC-ωPBE-D3(BJ)": 45.3, "ωB97M-V in C-PCM": 49.6}, "range_over_the_methods_kJ_per_mol": 11.1, "that_range_as_percent_of_ωB97M-V's_barrier": 25, "by_ωB97M-V_it_runs": "from the separate reactants to saddle 1", "its_parts_by_ωB97M-V_kJ_per_mol": {"energy_in_a_vacuum": -10.5, "the_continuum": -2.8, "zero_point_energy": 4.6, "thermal_enthalpy": 0.0, "minus_T_times_entropy": 52.3}, "the_same_rise_by_the_structures'_B3LYP-D4_kJ_per_mol": 35.4}, "rates": [{"celsius": 25, "barrier_by_ωB97M-V_kJ_per_mol": 43.7, "log10_of_the_rate_per_second_with_1_mol_per_L_of_etchant": {"ωB97M-V": 5.1, "PBE0-D3(BJ)": 5.0, "r²SCAN-D4": 6.0, "LC-ωPBE-D3(BJ)": 4.9, "ωB97M-V in C-PCM": 4.1}, "log10_of_the_dilute_rate_constant_from_the_separate_reactants_by_ωB97M-V_L_per_mol_s": 5.1}, {"celsius": 80, "barrier_by_ωB97M-V_kJ_per_mol": 54.0, "log10_of_the_rate_per_second_with_1_mol_per_L_of_etchant": {"ωB97M-V": 4.9, "PBE0-D3(BJ)": 4.8, "r²SCAN-D4": 5.6, "LC-ωPBE-D3(BJ)": 4.6, "ωB97M-V in C-PCM": 4.0}}], "net_reaction": {"about": "That bond's reaction with the neutral reagent, between separate molecules in the continuum with no explicit water, each at 1 mol/L but for water, which is pure. Against eight measured equilibria, ωB97M-V's net reactions are 28 kJ/mol (109%) too favourable for the four in which HF replaces a borate's OH, and 6 (47%) off on average for the rest. Against the NBS tables (Wagman et al., J. Phys. Chem. Ref. Data 11, Suppl. 2, 1982), ωB97M-V in SMD hydrates a lone HF 14 kJ/mol (43%) too weakly, and a water 4 kJ/mol (16%) too strongly, which by itself makes the side with HF too high.", "smiles": "F + O[Si]12O[SiH]3O[SiH](O[SiH](O3)O1)O2 >> O[SiH]1O[SiH]2O[SiH](O1)O[Si](O)(F)O2", "free_energy_at_25_C_kJ_per_mol": {"ωB97M-V": -76.9, "PBE0-D3(BJ)": -79.7, "r²SCAN-D4": -86.2, "LC-ωPBE-D3(BJ)": -74.6, "CCSD(T)": -81.4, "ωB97M-V in C-PCM": -75.8}, "energy_without_thermal_terms_by_ωB97M-V_kJ_per_mol": -108.0}, "other_saddles_or_held_points": {"about": "These are the structures' own B3LYP-D4 energies, with no thermal terms, above the reactants' complex. None is on the paths above.", "list": [{"between": ["intermediate 1", "an adduct"], "is_a_saddle": true, "energy_kJ_per_mol": 27.8, "changing_bonds_ang": ["O–H 1.30", "Si–O 2.78", "O–H 1.12"]}, {"between": ["an adduct", "an adduct"], "is_a_saddle": true, "energy_kJ_per_mol": 31.4, "changing_bonds_ang": ["O–H 1.56", "O–H 1.14", "O–H 1.02", "O–H 1.29"]}, {"between": ["the products' complex", "an adduct"], "is_a_saddle": true, "energy_kJ_per_mol": 36.1, "changing_bonds_ang": ["Si–O 1.91", "Si–O 2.02", "O–H 1.22", "O–H 1.20"]}]}, "starts_in_the_search": 9424, "series": ["SiOH with three bridges to a siloxane cage, in which what changes is the cage", "SiR with three bridges to the cage Si₄O₆, in which what changes is the group R on the centre", "Si(OH)–O at a corner of the cage Si₄O₆, whose other corners bear H with each etchant"], "structures_ang": {"the separate cluster": ["O -0.024 -1.476 2.688", "Si -0.026 -0.721 1.277", "O 0.973 0.590 1.333", "Si 1.116 1.520 -0.035", "O 1.568 0.453 -1.224", "Si 0.613 -0.879 -1.489", "O -0.903 -0.265 -1.765", "Si -1.562 0.739 -0.619", "O -0.441 1.946 -0.420", "O -1.494 -0.132 0.792", "O 0.506 -1.619 -0.007", "H -0.549 -2.275 2.850", "H 2.018 2.651 0.117", "H 1.099 -1.751 -2.548", "H -2.894 1.219 -0.951"], "the reactants' complex": ["O -1.669 0.277 1.859", "Si -1.127 -0.678 0.711", "O -2.110 -1.980 0.454", "Si -1.689 -3.075 -0.718", "O -0.146 -3.546 -0.329", "Si 1.009 -2.368 -0.142", "O 0.979 -1.514 -1.567", "Si -0.470 -0.881 -2.065", "O -1.514 -2.168 -2.098", "O -0.990 0.045 -0.786", "O 0.374 -1.328 0.979", "F 2.252 1.476 2.243", "O 2.303 1.696 -0.170", "O -0.368 2.487 2.223", "O -0.166 2.753 -0.553", "H -1.187 1.152 2.058", "H -2.626 -4.179 -0.855", "H 2.324 -2.884 0.203", "H -0.393 -0.147 -3.320", "H -0.661 1.952 -0.812", "H 2.322 0.842 -0.631", "H 2.294 1.531 1.229", "H -0.327 2.793 1.289", "H 0.546 2.193 2.412", "H -0.393 3.438 -1.201", "H 1.434 2.113 -0.411"], "saddle 1": ["O 3.176 -0.461 0.068", "Si 1.654 -0.384 0.608", "O 1.927 0.112 2.199", "Si 0.689 0.362 3.245", "O -0.308 1.458 2.485", "Si -0.782 1.094 0.944", "O -1.512 -0.401 1.057", "Si -0.647 -1.644 1.764", "O -0.189 -1.052 3.241", "O 0.735 -1.744 0.874", "O 0.613 0.817 0.098", "F 1.416 -1.113 -1.602", "O -0.414 -0.284 -2.832", "O 0.237 2.239 -2.352", "O -2.601 -0.987 -1.541", "H 3.238 -0.739 -0.861", "H 1.093 0.784 4.579", "H -1.638 2.100 0.334", "H -1.399 -2.888 1.836", "H 0.449 -0.710 -2.237", "H -0.283 0.708 -2.765", "H -1.274 -0.512 -2.358", "H 0.686 1.960 -1.531", "H 0.940 2.583 -2.927", "H -3.393 -0.461 -1.734", "H -2.414 -0.835 -0.594"], "intermediate 1": ["O -1.075 1.116 -1.205", "Si -0.497 0.619 0.300", "O 0.726 -0.568 0.412", "Si 1.838 -0.534 1.625", "O 2.735 0.842 1.406", "Si 1.846 2.253 1.316", "O 1.092 2.357 2.801", "Si 0.040 1.116 3.124", "O 0.975 -0.260 3.017", "O -1.001 1.035 1.863", "O 0.672 1.967 0.237", "F -1.709 -0.592 0.245", "O -2.864 -2.137 -1.680", "O 1.007 -1.901 -2.051", "O -1.110 -0.806 -2.979", "H -0.607 1.900 -1.533", "H 2.653 -1.741 1.689", "H 2.689 3.414 1.045", "H -0.614 1.249 4.420", "H -2.628 -1.646 -0.864", "H -3.792 -1.916 -1.860", "H -1.865 -1.393 -2.599", "H 1.021 -1.490 -1.156", "H 1.833 -1.623 -2.477", "H -0.231 -1.278 -2.711", "H -1.135 0.018 -2.387"], "saddle 2": ["O -0.598 2.039 -0.181", "Si 0.759 1.169 -0.521", "O 1.535 0.169 0.576", "Si 2.216 -1.287 0.189", "O 2.878 -1.076 -1.318", "Si 1.891 -0.600 -2.567", "O 0.649 -1.691 -2.577", "Si -0.186 -1.886 -1.157", "O 0.965 -2.342 -0.040", "O -0.656 -0.385 -0.695", "O 1.231 0.819 -2.070", "F 1.786 2.460 -0.305", "O -0.128 0.109 2.999", "O -3.255 1.892 0.682", "O -2.077 -0.410 1.266", "H -0.400 2.967 0.025", "H 3.177 -1.743 1.184", "H 2.584 -0.508 -3.845", "H -1.255 -2.874 -1.268", "H -1.438 -0.233 2.017", "H 0.111 -0.612 3.602", "H 0.593 0.141 2.341", "H -2.658 0.399 1.175", "H -3.923 1.815 -0.016", "H -1.392 -0.388 0.288", "H -2.408 2.057 0.215"], "the products' complex": ["O 1.178 1.360 -1.283", "Si 0.497 2.094 -0.032", "O -1.099 1.765 0.113", "Si -1.899 1.003 1.341", "O -1.004 1.349 2.693", "Si 0.588 0.892 2.683", "O 0.568 -0.724 2.395", "Si -0.512 -1.642 1.540", "O -1.748 -0.617 1.133", "O 0.194 -2.234 0.204", "O 1.226 1.651 1.362", "F 0.657 3.679 -0.173", "O 2.357 -1.119 -0.750", "O -0.274 0.478 -3.194", "O -1.203 -1.871 -2.226", "H 2.073 -0.197 -0.938", "H -3.287 1.432 1.431", "H 1.305 1.234 3.903", "H -1.043 -2.733 2.356", "H -0.760 -2.047 -1.368", "H 3.062 -1.038 -0.088", "H 1.051 -1.823 -0.141", "H 0.615 1.034 -2.075", "H 0.230 0.282 -3.998", "H -2.147 -1.808 -2.011", "H -0.624 -0.398 -2.875"]}, "run_times": ["search by a learned potential (OrbMol-v2) plus a model of solvation (26 atoms): 632 s on 32 vCPUs (AMD EPYC).", "convergence of saddles, with the descents to their ends, by B3LYP-D4 in C-PCM water, in PySCF, 5 runs (26 atoms): 531 to 1,805 s each on 16 vCPUs (AMD EPYC, Intel Xeon).", "relaxation of the lowest candidates by B3LYP-D4 in C-PCM water, in PySCF, 4 runs (26 atoms): 291 to 509 s each on 16 vCPUs (AMD EPYC, Intel Xeon).", "vibrations by B3LYP-D4 in C-PCM water, in PySCF, 6 runs (26 atoms): 660 to 1,074 s each on 32 vCPUs (AMD EPYC, Intel Xeon).", "def2-TZVPD single points in PySCF, in four functionals in SMD water, and in ωB97M-V also in C-PCM and a vacuum, 6 runs (26 atoms): 630 to 915 s each on 8 vCPUs (AMD EPYC, Intel Xeon).", "search by a learned potential (OrbMol-v2) plus a model of solvation, 4 runs (11 to 17 atoms): 115 to 238 s each on 16 vCPUs (AMD EPYC).", "relaxation of the lowest candidates by B3LYP-D4 in C-PCM water, in PySCF, 2 runs (15 to 17 atoms): 135 to 243 s each on 8 vCPUs (AMD EPYC).", "vibrations by B3LYP-D4 in C-PCM water, in PySCF, 2 runs (15 to 17 atoms): 245 to 376 s each on 16 vCPUs (AMD EPYC).", "relaxation of the lowest candidates by B3LYP-D4 in C-PCM water, in PySCF, 6 runs (2 to 11 atoms): 12 to 117 s each on 4 vCPUs (AMD EPYC, Intel Xeon).", "vibrations by B3LYP-D4 in C-PCM water, in PySCF, 3 runs (2 to 11 atoms): 7 to 113 s each on 4 vCPUs (AMD EPYC, Intel Xeon).", "def2-TZVPD single points in PySCF, in four functionals in SMD water, and in ωB97M-V also in C-PCM and a vacuum, 5 runs (2 to 17 atoms): 11 to 561 s each on 4 vCPUs (AMD EPYC, Intel Xeon).", "search by a learned potential (OrbMol-v2) plus a model of solvation (2 atoms): 11 s on 4 vCPUs (AMD EPYC)."]}